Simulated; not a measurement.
{"formula": "Y4ScAl2", "space_group": "R-3m", "property": "optical response and colour of a metal", "method": {"name": "r²SCAN", "program": "dft", "known_error": "In our tests on 21 metals, its reflectance near 633 nm missed the measured one by 4 percentage points in the median, but by 19 to 28 in copper, TiN and AuAl₂, and in an earlier test by 38 in VN."}, "notes": ["The spectrum is that of independent particles, without local fields or spin–orbit coupling. The free electrons' damping isn't calculated, but taken as 0.1 eV. The transitions between bands are smeared by 0.1 eV, and their lifetimes, which would smooth peaks and dips, are left out.", "A reflectance is a flat surface's at normal incidence, and the colour is that of its mirror reflection in daylight. They and ε are means over polarisations. The film is free-standing and has that mean ε, and the sunlight is AM1.5G. The sphere is far smaller than the wavelength, and a value for a range is a mean over photon energy. The dip is the lowest clear local minimum from 390 to 750 nm, and its place is only rough.", "These are the figures of the magnetic order that is given, and can change much with that order. The plasma energy and colour can be far off if the moments are false.", "The lowest plasmon is taken as the first energy at which ε₁ rises through zero with an ε₂ under 2, or under 5 if that zero is sharp. The strongest peak of energy loss can lie far higher. Over 8 eV ε₁ often grazes zero, so the plasmon can be many eV wide, and another zero could have counted. Its energy hasn't been tested against measurement."], "caution": "The crystal's structure or ground state is in some doubt; see the notes after the results.", "values": {"unscreened_plasma_energy_of_free_electrons_eV": 2.6, "least_unscreened_plasma_energy_over_polarisations_eV": 2.47, "polarisation_of_plasmon_and_onset": "along c", "lowest_plasmon_eV": 12.79, "interband_onset_eV": null, "reflectance_percent": {"450 nm": 43, "550 nm": 45, "633 nm": 52, "650 nm": 53}, "permittivity_at_633_nm": {"ε1": -2.3, "ε2": 15}, "dip_in_reflectance": {"wavelength_nm": 400, "reflectance_percent": 40}, "interband_ε2": {"0.5 eV": 51, "0.75 eV": 30, "1 eV": 26, "1.25 eV": 26, "1.5 eV": 24, "2 eV": 15, "3 eV": 10, "5 eV": 5.2}, "plasmonic_quality_−ε1/ε2_at_633_nm": 0.15, "colour_CIELAB": {"L*": 74, "a*": 4, "b*": 3, "C*": 5}, "sunlight_absorbed_by_an_opaque_piece_percent": 47, "daylight_through_a_10_nm_film_percent": 34, "width_of_hyperbolic_range_eV": 0.0, "absorption_of_a_small_sphere_in_water_um2_per_um3": {"400 to 700 nm": 20, "700 to 1350 nm": 6.0}, "mean_interband_ε2_from_800_to_2500_nm": 29}, "structure": {"cell": {"a": 5.182, "c": 24.214}, "sites": [["Y", "6c", 0, 0, 0.1344], ["Y", "6c", 0, 0, 0.396], ["Sc", "3a", 0, 0, 0], ["Al", "6c", 0, 0, 0.2649]], "relaxed_in": "r²SCAN", "starting_structure": "a calculated one from the Alexandria database"}, "ground_state": {"method": "r²SCAN", "program": "dft", "energy_above_hull_meV_per_atom": 85, "magnetic_order": "ferromagnetic"}, "notes_on_the_results": {"notes": ["The free electrons' plasma energy is 2.60 eV (2.5 across c and 2.8 along c). The plasmon is given for light polarised along c, where the crystal conducts best. That polarisation's ε₁ first rises through zero at 2.15 eV, but with an ε₂ of 8.3 that is too damped to count as a plasmon. The lowest zero that is sharp, or has little loss, is the plasmon at 12.79 eV.", "For light polarised along c, the ε₂ of the transitions between bands is already over 1 at 0.3 eV, the lowest energy that is looked at, so no onset is given. A clear window, in which it stays under 1 just above the plasmon, is looked for only where the plasmon lies under 5 eV.", "At 633 nm, depending on the polarisation, it reflects 54% across c and 50% along c, a contrast of 4 points.", "The absorption of a small sphere of it in water has no strong, clear peak between 0.5 and 5 eV, but rises to 102 μm² per μm³ by 5 eV. The sphere's plasmon needs ε₁ near −3.5 and a small ε₂.", "From 0.70 eV to 1.55 eV, ε₁ is negative for one polarisation and positive for another, and that is the widest of several such stretches. But to count as hyperbolic it has to be larger in size than ε₂ in both, and no such range is 0.05 eV wide. Within that stretch it comes nearest at 0.86 eV, where ε is 5.4 + 29i across c and −5.1 + 26i along c.", "The remaining notes are on the crystal's structure and ground state.", "DFT often gives a metal weak moments that the real one lacks, so this one's may not be real."]}, "run_times": {"this_property": ["r²SCAN single point with independent-particle optics (7 atoms, 512 k-points, 110 bands, k·p interpolation between the k-points, spin-polarised): 95 s on 4 vCPUs (AMD EPYC)."]}}